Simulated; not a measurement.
{"formula": "TaCoNiGa", "space_group": "F-43m", "property": "plasma frequency and Fermi velocity", "method": {"name": "r²SCAN", "program": "The DFT code and BoltzTraP2 26.3.1", "known_error": "In our tests on 28 metals, its plasma frequencies missed the measured ones by 13% in the median and were mostly too high, most of all in the magnets Fe and FeSn, at 1.7 and 2.6 times the measured."}, "notes": ["BoltzTraP2 interpolated the bands from 4336 irreducible k-points. The sums over the Fermi surface are at 300 K, without spin–orbit coupling, averaged over magnetic domains. The plasma frequency is Drude's, unscreened. All electrons are taken to have one mean free path λ, which isn't calculated. Correlations that make electrons heavier are left out.", "These are the figures of the magnetic order that is given, and can change much with that order.", "The remaining notes are on the crystal's structure and ground state.", "r²SCAN puts the magnetic metals Cr, Fe and Co too low in energy beside many of their compounds, so one that has been made can seem unstable, most of all where that element is among its competing phases.", "r²SCAN can give a metal moments that are too large, or that the real one lacks, and can choose the wrong order."], "caution": "The crystal's structure or ground state is in some doubt; see the notes after the results.", "structure": {"cell": {"a": 5.933}, "sites": [["Ta", "4a", 0, 0, 0], ["Co", "4c", 0.25, 0.25, 0.25], ["Ni", "4d", 0.75, 0.75, 0.75], ["Ga", "4b", 0.5, 0.5, 0.5]], "relaxed_in": "r²SCAN", "starting_structure": "a calculated one from the Open Quantum Materials Database"}, "values": {"plasma_frequency_eV": 1.48, "rms_fermi_velocity_1e5_m_per_s": 1.61, "resistivity_times_mean_free_path_1e-16_ohm_m2": 44.7}, "ground_state": {"method": "r²SCAN", "program": "dft", "energy_above_hull_meV_per_atom": 69, "magnetic_order": "antiferromagnetic"}, "notes_on_the_results": {"notes": ["On their own k-mesh, these sums have 0.43 states per eV and atom at the Fermi level.", "The remaining notes are on the crystal's structure and ground state.", "In its magnetic order, a distortion strains the crystal by up to 0.5% and shifts atoms by up to 0.03 Å, which is averaged out in the structure that is given."]}, "run_times": {"this_property": ["r²SCAN single point with band energies, 15 runs (8 atoms, 864 k-points, spin-polarised): from 16 s (bands at 98 k-points) to 90 s (bands at 512 k-points) on 16 vCPUs, summing to 8.4 min.", "BoltzTraP2, band interpolation and Boltzmann transport, 4 runs (8 atoms, 6 bands): from 4 s (98 irreducible k-points) to 16 s (1,513 irreducible k-points) on 4 vCPUs (AMD EPYC), summing to 34 s.", "BoltzTraP2, band interpolation and Boltzmann transport (8 atoms, 6 bands, 4,336 irreducible k-points): 68 s on 32 vCPUs (Intel Xeon).", "Together these used 2.9 vCPU-hours."]}}